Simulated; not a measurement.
{"fragment": "Rh(cod)Cp", "formula": "RhC13H17", "covered_by": "O*, 8 in the cell, or 5.1 a nm²", "abbreviations": {"cod": "1,5-cyclooctadiene, C8H12", "Cp": "cyclopentadienyl, C5H5"}, "face": "Rh(111)", "about": "Part of a network of reactions for the thermal atomic layer deposition of Rh on itself. The slab was cut from the crystal at rev-vdW-DF2's lattice (a = 3.811 Å), and is 6.6 Å thick, with its lowest 50% of atoms held. In rev-vdW-DF2's tests of this slab with Cl, CO and an adatom, a finer k-mesh than the energies' moved an energy of adsorption by up to 0.01 eV (0.6%), a wider cell (where the site was the same) by 0.04 eV (2.1%), and more held layers by 0.06 eV (3.0%), where the percentages are of those energies' mean size. The clean slab has no moment in rev-vdW-DF2, but r²SCAN+rVV10 has a magnetic state that is 3 meV an atom lower, which isn't used.", "method": "Plane-wave PAW DFT in our DFT code. rev-vdW-DF2 made the structures and vibrations, from starts that learned potentials proposed, and r²SCAN+rVV10, optB88-vdW and RPBE are single points on those structures. optB88-vdW is close kin to rev-vdW-DF2, so their agreement shows little. RPBE has no dispersion, so it binds large fragments too weakly, to the slab and to each other. A star marks what is adsorbed. Energies are electronic, with no zero-point energy unless they say so. PET-MAD ran with D3 dispersion. The slab is Rh100, with its lowest 50 atoms held, in a cell of 1.57 nm² by 27.5 Å, with a dipole correction. Its k-mesh is 2×2 shifted for structures and 3×3 for energies, which are extrapolated from a Gaussian smearing of 0.2 eV. Each energy had a search for lower electronic states. rev-vdW-DF2's also tested for a magnet, and the other methods have spin only where it found one. In a bond or a structure the slab's atoms are marked (s) and the layer's (l), and z is from the slab's highest atom under the layer alone. Atoms count as bonded within 1.22 times the sum of their covalent radii plus 0.1 Å, and hollows of different stacking aren't told apart. Wavenumbers are with the slab held still, so by the reduced mass the stretch of a bond to one of its atoms is too low, by up to about half where that atom is much the lighter. The layer is held still too, so the stretch of a heavy atom's bond to one of its light atoms can be several times too low. The layer's copies are spectators, and whatever the equation names is added to them. Every structure has that same count, which stay whole on the slab but are arranged anew, and its energy is taken against the layer alone, as its own search arranged it, which needn't be the lowest way. What is added can squeeze the spectators into the rest of a small cell, which can cost more than on a wide face at this coverage. Only a metal atom that is added, bare or in a complex, may bond to spectators, and not if one of its ligands is their like. Any other bond to one counts as another species, and so as another step. Whether such a layer would form, or last at a process's temperature, isn't tested here.", "the_layer_alone_in_rev-vdW-DF2": {"copies_by_their_bonds": {"O to 3 Rh": 8}}, "known_errors": ["Against 9 binding energies of H, O and small molecules on Ru, Rh and Ir, derived from measurements, the mean absolute error was 0.33 eV (29% of the mean size) in rev-vdW-DF2, 0.49 (43%) in r²SCAN+rVV10, 0.33 (29%) in optB88-vdW and 0.29 (25%) in RPBE. In rev-vdW-DF2, all of them were too strong. RPBE's error is mostly that of NH₃ and two alkanes, which it binds too weakly or not at all. In rev-vdW-DF2, 7 differences between them of over 0.2 eV (0.61 on average) were 25% off, and 100% had the right sign. So rev-vdW-DF2 missed our pass mark (0.2 eV and 25%, with differences under 50% off and 85% right in sign). Trends between faces are barely tested. No measured case had a halogen, a precursor or a large ligand, or was on Mo or a compound.", "In all 26 whole reactions that were checked against tabulated enthalpies (of metal halides, carbonyls and RuO₄), all four methods put the way from the gaseous precursor to the film too far uphill, by a mean 1.6 to 1.9 eV a molecule (47% to 57% of the mean size). Their spread doesn't show this error, and how it's shared among the steps is unknown.", "That check is of clean faces. Among spectators only two values were checked, water's binding among O on Ru and CO's barrier to burning among O on Rh (with 0.44 of a layer, against the measured 0.5), and the mean absolute error was 0.18 eV (20% of the mean size) in rev-vdW-DF2, 0.33 (37%) in r²SCAN+rVV10, 0.18 (21%) in optB88-vdW and 0.27 (30%) in RPBE. These are too few for a pass.", "A lower arrangement may exist. A fragment that is no step's reactant has seldom had such a start.", "Of 161 random states and tops on covered faces, a search twice as long from another seed found one lower by over 0.1 eV for 29 (18%), by 1.12 eV at most, and only a higher one for 25. It found one for 1 of the 2 that had none.", "In 14 random cases with no spin in the narrower cells, VASP's r²SCAN+rVV10 gave the saddles' heights over their two ends within 0.008 eV of this program's on average (1.0% of their mean size), and 0.04 eV at worst."], "search": "The learned potential PET-MAD relaxed 56 starts, and then 32 changes to the lowest. The starts brought the free molecule down onto the layer or into a hole in it, or took its poses from the clean face, so a lower form may lie behind a barrier. Another learned potential relaxed the lowest again. DFT relaxed 4 of the proposed structures.", "reaction": "Rh(cod)Cp(g) → Rh(cod)(Cp)*", "its_energy_eV": {"covered": {"rev-vdW-DF2": -1.46, "r²SCAN+rVV10": -1.88, "optB88-vdW": -1.51, "RPBE": 0.35, "range": "2.23 eV, 172% of their mean size (0.42 eV without RPBE)", "signs": "differ, but only by RPBE's"}, "clean": {"rev-vdW-DF2": -1.54, "r²SCAN+rVV10": -1.93, "optB88-vdW": -1.51, "RPBE": 0.18}}, "rise_from_the_clean_face_eV": {"rev-vdW-DF2": 0.08, "r²SCAN+rVV10": 0.05, "optB88-vdW": 0.0, "RPBE": 0.16, "range": "0.16 eV, of values near zero (0.08 eV without RPBE)", "signs": "too near zero to tell"}, "in_rev-vdW-DF2": {"bonded": "C to 1 Rh (×4)", "bonded_on_the_clean_face": "C to 1 Rh (×5)", "bonds_to_the_slab_Å": {"C22–Rh(s)": [2.23], "C26–Rh(s)": [2.26], "C28–Rh(s)": [2.3], "C30–Rh(s)": [2.24]}, "own_bonds_Å": {"Rh1–C2": 2.14, "Rh1–C4": 2.12, "C2–C4": 1.42, "C4–C6": 1.51, "C6–C9": 1.54, "Rh1–C12": 2.13, "C9–C12": 1.52, "Rh1–C14": 2.12, "C12–C14": 1.42, "C14–C16": 1.51, "C2–C19": 1.52, "C16–C19": 1.54, "Rh1–C22": 2.39, "Rh1–C24": 2.21, "C22–C24": 1.46, "Rh1–C26": 2.36, "C24–C26": 1.46, "Rh1–C28": 2.33, "C26–C28": 1.47, "Rh1–C30": 2.37, "C22–C30": 1.48, "C28–C30": 1.46}, "bader_charge_e": 0.34, "bader_charges_e": {"Rh1": 0.47, "C2": -0.08, "C4": -0.08, "C6": 0.06, "C9": 0.05, "C12": -0.08, "C14": -0.07, "C16": 0.06, "C19": 0.06, "C22": -0.12, "C24": -0.13, "C26": -0.13, "C28": -0.16, "C30": -0.14}, "work_function_eV": {"the_layer_alone": 6.08, "with_it": 4.22}, "wavenumbers_cm-1": "23 35 44 51 75 82 92 142 161 168 183 246 261 279 296 317 331 372 376 433 468 481 494 505 558 673 678 731 744 759 766 782 790 809 817 826 858 860 862 876 880 921 925 948 961 971 975 982 992 999 1006 1059 1070 1142 1159 1170 1202 1209 1214 1224 1243 1255 1282 1288 1318 1320 1320 1324 1354 1357 1418 1425 1441 1451 1457 1469 2899 2902 2955 2963 2966 2968 2991 2997 3010 3012 3026 3030 3078 3087 3097 3111 3119", "to_the_nearest_spectators_Å": ["H25–O(l) 2.50", "H23–O(l) 2.71", "H29–O(l) 2.95"], "structure_Å": "Rh1 0.00 0.00 4.17; C2 -0.88 -1.26 5.66; H3 -1.32 -2.11 5.13; C4 -1.58 -0.04 5.59; H5 -2.53 -0.04 5.03; C6 -1.43 1.11 6.56; H7 -2.00 0.90 7.49; H8 -1.91 1.99 6.11; C9 0.04 1.44 6.88; H10 0.13 2.50 7.15; H11 0.39 0.87 7.75; C12 0.95 1.15 5.69; H13 1.36 2.03 5.19; C14 1.65 -0.07 5.51; H15 2.56 -0.02 4.90; C16 1.54 -1.28 6.40; H17 1.98 -2.13 5.86; H18 2.16 -1.14 7.31; C19 0.09 -1.62 6.78; H20 0.01 -2.70 6.99; H21 -0.21 -1.11 7.70; C22 0.99 -0.78 2.14; H23 1.76 -1.48 2.47; C24 1.07 0.67 2.34; H25 1.99 1.23 2.48; C26 -0.26 1.25 2.18; H27 -0.53 2.26 2.49; C28 -1.21 0.12 2.18; H29 -2.27 0.21 2.42; C30 -0.44 -1.13 2.13; H31 -0.83 -2.11 2.40; Rh(s) 1.46 -0.78 -0.03; Rh(s) 0.10 1.60 -0.02; Rh(s) -1.20 -0.77 0.06; O(l) 4.15 0.88 1.25; O(l) 1.47 -3.89 1.25; O(l) -3.95 2.32 1.22"}, "run_times": ["a search for a fragment's layers with the learned potential PET-MAD (133 atoms): 1,316 s on 16 vCPUs (AMD EPYC).", "anneals by molecular dynamics, and relaxations with a learned potential, and not DFT (108 atoms): 112 s on one shared H100.", "relaxations with a learned potential, and not DFT, 2 runs (108 to 139 atoms): 1 to 2 s each on one shared H100.", "rev-vdW-DF2 relaxation of a slab in our DFT code, 8 runs (108 to 139 atoms): 73 to 3,839 s each on 16 vCPUs (AMD EPYC, Intel Xeon).", "rev-vdW-DF2 single point on a slab in our DFT code, with a search for lower electronic states, 5 runs (108 to 139 atoms): 65 to 1,633 s each on 16 vCPUs (AMD EPYC, Intel Xeon).", "a search for a fragment's poses with the learned potential PET-MAD (131 atoms): 1,422 s on 16 vCPUs (AMD EPYC).", "a search for a fragment's poses among spectators with the learned potential PET-MAD (139 atoms): 369 s on 16 vCPUs (AMD EPYC).", "r²SCAN+rVV10 single point on a slab in our DFT code, with a search for lower electronic states, 2 runs (108 to 139 atoms): 341 to 1,308 s each on 16 vCPUs (AMD EPYC, Intel Xeon).", "optB88-vdW single point on a slab in our DFT code, with a search for lower electronic states, 2 runs (108 to 139 atoms): 108 to 167 s each on 16 vCPUs (AMD EPYC).", "RPBE single point on a slab in our DFT code, with a search for lower electronic states, 2 runs (108 to 139 atoms): 83 to 152 s each on 16 vCPUs (AMD EPYC).", "rev-vdW-DF2 force constants of an adsorbate by finite differences in our DFT code, 6 runs (139 atoms): 1,352 to 11,611 s each on 16 vCPUs (AMD EPYC, Intel Xeon)."]}